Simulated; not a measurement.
{"formula": "Rb2Mg3GeP4", "space_group": "C222", "property": "band gap", "method": {"name": "HSE06, without phonons or spin–orbit coupling, but for the values that name the coupling", "program": "dft", "known_error": "In our tests on 150 semiconductors to which it gave 1 to 4 eV, HSE06 missed the measured gap by 0.3 eV on average, and was up to about 1 eV too narrow in ionic ones."}, "notes": ["HSE06's band edges were sought on its k-mesh, at points where the ground state's bands lie at or near their edges, and where its own levels pointed to a narrower gap. So a place that symmetry doesn't fix is usually taken from those bands, and is only rough.", "Coordinates of k are in the reciprocal axes of the conventional cell."], "structure": {"cell": {"a": 5.967, "b": 14.132, "c": 5.968}, "sites": [["Rb", "4k", 0.25, 0.25, 0.256], ["Mg", "2a", 0, 0, 0], ["Mg", "2b", 0, 0.5, 0], ["Mg", "2c", 0.5, 0, 0.5], ["Ge", "2d", 0, 0, 0.5], ["P", "8l", 0.2317, 0.0987, 0.7319]], "relaxed_in": "r²SCAN+rVV10", "starting_structure": "a calculated one, made by putting other elements into a structure from the Materials Project or the Crystallography Open Database and relaxing it with the learned potential PET-OMat"}, "values": {"band_gap_eV": 1.64, "gap_type": "indirect", "valence_top_at": "near k = (0, 0, 0.43)", "conduction_bottom_at": "near k = (0.52, 0.08, 0.5)", "least_direct_gap_eV": 2.02, "least_direct_gap_at": "Γ", "band_gap_with_spin_orbit_eV": 1.64}, "ground_state": {"method": "r²SCAN+rVV10", "program": "dft", "energy_above_hull_meV_per_atom": 19, "band_gap_eV": 1.17, "magnetic_order": "none"}, "notes_on_the_results": {"notes": ["Spin–orbit coupling doesn't change the gap in r²SCAN on this structure, and so is taken not to change HSE06's."]}, "run_times": {"this_property": ["HSE06 single point with band energies (10 atoms, 72 k-points, bands at 6 k-points): 19 s on 16 vCPUs (AMD EPYC).", "r²SCAN single point, 2 runs (10 atoms): 14 s (36 k-points) and 29 s (160 k-points) on 4 vCPUs (Intel Xeon).", "r²SCAN single point with band energies, 3 runs (10 atoms, 36 k-points): from 15 s (bands at 10 k-points) to 33 s (bands at 64 k-points) on 4 vCPUs (Intel Xeon), summing to 71 s.", "r²SCAN+SOC single point with band energies (10 atoms, 36 k-points, with a search for the band edges over many further k-points): 29 s on 16 vCPUs (Intel Xeon).", "Together these used 20 vCPU-minutes.", "Of these, the runs added for a study of the band edges with spin–orbit coupling (methods run: r²SCAN, r²SCAN+SOC) used 15 vCPU-minutes.", "A calculation may also rest on runs that weren't added for it."]}}